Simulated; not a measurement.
{"formula": "ScZr2Al", "space_group": "I4/mmm", "property": "magnetic ground state among collinear orders", "method": {"name": "r²SCAN", "program": "dft", "known_error": "On metals with no moment on V to Ni or in an f shell in our tests, it told rightly whether a magnet has a net moment or is an antiferromagnet in 4 of 7, gave moments to 7 of 18 that have no magnetic order, and made weak magnets' moments several times too large. Its competing phases and elements may have used any of our builds. Put on one zero, their energies agreed within 0.13 meV per atom in nine of ten, but about one magnetic run in fifty ended in another state."}, "notes": ["The moments are spins alone, and a site's is that within a sphere whose radius is about 0.4 of its atom's shortest bond."], "caution": "Some of these results are doubtful; see the notes after them.", "values": {"magnetic_order": "antiferromagnetic", "kind_of_order_is_decided_in_this_method": true, "net_moment_μB_per_formula_unit": 0.0, "site_moments_μB": {"Sc": [0.24, -0.24]}, "list_of_orders": [{"order": "the ground state's order (spins opposed in all of the Sc–Sc pairs at 5.47 Å)", "energy_meV_per_magnetic_atom": -9.8}, {"order": "parallel spins (0.1 μB on Sc)", "energy_meV_per_magnetic_atom": -2.1}, {"order": "no moments", "energy_meV_per_magnetic_atom": 0}]}, "structure": {"cell": {"a": 4.324, "c": 9.055}, "sites": [["Sc", "2a", 0, 0, 0], ["Zr", "4d", 0, 0.5, 0.25], ["Al", "2b", 0, 0, 0.5]], "relaxed_in": "r²SCAN", "starting_structure": "a calculated one from the Alexandria database"}, "ground_state": {"method": "r²SCAN", "program": "dft", "energy_above_hull_meV_per_atom": 44}, "notes_on_the_results": {"notes": ["By their coarse meshes of k-points, the list's energies can be several meV off.", "Another structure of this formula, one from Alexandria in space group P4/mmm, lies 12 meV per atom below the crystal.", "Spins are parallel out to 4.32 Å, and opposed in all of the Sc–Sc pairs at 5.46 Å and in none at 6.11 Å. The spins form alternating (001) layers, 4.5 Å apart. DFT often gives a metal weak moments that the real one lacks, so this one's may not be real.", "This is the lowest state found from eight collinear starts. The list's distances and energies, per Sc, are from rougher runs with fewer k-points, on the structure relaxed from parallel spins. With the two compared states relaxed and with the full k-points, this state lies 9.4 meV per Sc below parallel spins."]}}